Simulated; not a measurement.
{"formula": "Ag4P2S7", "space_group": "C2/c", "property": "point defect", "of": {"defect": "interstitial Ag"}, "method": {"name": "r²SCAN supercell at one k-point, searched from several starting structures in PBEsol, corrected for its size, and set against HSE06's band edges", "program": "VASP 6.6.1, with our DFT code for the band edges and the permittivity, and pydefect 0.10.1 for the correction"}, "notes": ["Charges from +3 to −1 were calculated, in a supercell of 78 atoms whose images lie 10.9 Å apart. There, at one mean-value k-point, away from Γ, VASP relaxed ten defect structures with PBEsol, and then, with r²SCAN, the best at each charge that the defect held. A relaxation stops, often at its first step in the second functional, once it is predicted to gain under 4 meV more in the first or 8 meV in the second, and that gain is counted. One that runs out of steps may have up to 50 meV left. The size correction (after Kumagai and Oba) uses a static permittivity of 8.6 to 11.7 by axis.", "Where Ag has a partly filled d or f shell, its levels are less sure, since r²SCAN misplaces such a shell.", "The remaining notes are on the crystal's structure and ground state.", "r²SCAN puts Cu's and Ag's filled d levels too high, so such a compound's gap is typically 0.6 to 1.1 eV too narrow, and can close."], "values": {"host_band_gap_eV": 2.9, "stable_charges": [1, -1], "transition_levels": [{"charges": "+1/-1", "above_valence_band_eV": 1.75, "below_conduction_band_eV": 1.15}], "formation_energy_with_fermi_level_at_valence_band_top_eV": {"+1": -0.14, "0": 1.74, "-1": 3.35}, "formation_energy_with_fermi_level_in_mid_gap_eV": 1.3, "growth_for_these_energies": {"favours_the_defect": "most", "chemical_potentials_from_elements_at_0_K_eV": {"Ag": -0.35}, "in_equilibrium_with": ["solid Ag₃PS₄ from the Materials Project", "solid Ag₂PS₃ from the Materials Project"]}, "opposite_growth": {"chemical_potentials_from_elements_at_0_K_eV": {"Ag": -0.46}, "in_equilibrium_with": ["elemental S", "solid P₄S₁₀ from the Materials Project"], "adds_to_formation_energy_eV": 0.11}, "capture_of_a_carrier": {"charge_before": -1, "captures": "hole", "zero_phonon_line_eV": 1.62, "relaxation_energy_eV": 0.54, "mean_phonon_energy_meV": 26, "huang_rhys_factor": 20.5, "classical_barrier_to_nonradiative_capture_eV": 0.54, "emission_peak_if_radiative_eV": 1.08, "emission_width_at_300_K_eV": 0.41}}, "structure": {"cell": {"a": 10.881, "b": 6.547, "c": 16.333, "beta": 106.73}, "sites": [["Ag", "8f", 0.0394, 0.2153, 0.0538], ["Ag", "8f", 0.2421, 0.2084, 0.662], ["P", "8f", 0.1088, 0.1779, 0.8567], ["S", "4e", 0, -0.0024, 0.25], ["S", "8f", 0.0047, 0.3654, 0.5993], ["S", "8f", 0.1731, 0.064, 0.4359], ["S", "8f", 0.2439, 0.1786, 0.1766]], "relaxed_in": "r²SCAN", "starting_structure": "a measured one from the Crystallography Open Database"}, "ground_state": {"method": "r²SCAN", "program": "our DFT code", "energy_above_hull_meV_per_atom": 0, "magnetic_order": "none"}, "notes_on_the_results": {"notes": ["Aligned by the mean electrostatic potential, HSE06's valence-band top lies 0.48 eV below r²SCAN's, and its conduction-band bottom 0.23 eV above r²SCAN's, whose gap is 2.19 eV with the supercell's settings. Unless it is said below, a deep level stays put while those edges move, so its depth changes by that edge's shift.", "The level (+1/−1) takes more than one electron at once (negative U), and there the charge 0 lies 0.13 eV higher.", "At a charge of +1, it has 3 S at 2.41 to 2.80 Å and 1 Ag at 2.90 Å. At a charge of −1, it has 3 S at 2.44 to 2.80 Å and 2 Ag at 2.86 to 2.93 Å, and 2 S atoms have moved 0.6 to 0.8 Å off their sites.", "From its element at 0 K, whatever else that would form, it costs 0.35 eV less.", "At a charge of −1 the defect can capture a hole from the valence-band top, which frees 1.62 eV. The atoms then move, by 7.7 amu^½ Å in mass-weighted distance, and give 0.54 eV to phonons, so the emission peaks at 1.08 eV. Of that relaxation, 0.06 eV is the correction for the cell's size, mostly for the ions' polarisation beyond it. The motion and its forces are only those within the cell. By the forces that set off that motion, the phonons' mean energy is 26 meV, and so the Huang–Rhys factor is 20. That makes the band 0.28 eV wide at half its height in the cold, and 0.41 eV at 300 K. The two states' parabolas cross 0.54 eV up, which is the classical barrier to capture without light. Any error in HSE06's gap passes into these energies. This capture is at the level (0/−1), 1.62 eV above the valence-band top and 1.28 eV below the conduction-band bottom. That isn't among the levels above, since the state at a charge of 0 misses being stable by 0.13 eV where it comes nearest. In that state, with one unpaired electron and 50% of the atoms' spin on one P and one S, it has 3 S at 2.45 to 2.80 Å and 3 Ag at 2.88 to 2.98 Å. Stiff modes rule the phonons' mean energy, so the Huang–Rhys factor is a lower bound. In our tests in GaN, this method's emission peaks were 0.15 to 0.9 eV too low.", "With the Fermi level less than 0.14 eV above the valence-band top its energy is below zero, so it would form until it had pushed the Fermi level back.", "Each charge's spin was chosen at a k-point that splits degenerate levels, and in PBEsol unless another came close there, so a higher one may be the true one. Only its likeliest places were calculated, so a lower one may have been missed. Only the nearest neighbours are listed, so longer bonds may be left out. HSE06 often makes so wide a gap too narrow, by a few tenths of an eV or, in the widest, by over 2 eV, so levels may lie further from one edge or both than is given, and one just inside the true gap may be missed. The edges' error also passes into the formation energies of charged states, and of those with a shallow or localised carrier."], "on_the_method": {"known_error": "This sort of defect wasn't checked systematically, but donors' levels deeper than 0.1 eV were 0.4 eV from measured ones on average, and anion vacancies' 0.6 eV; formation energies were 0.5 eV off for Schottky and Frenkel pairs, nearly all in halides, and a like calculation of neutral oxygen vacancies was 0.8 eV off."}}, "run_times": {"this_property": ["Our DFT code, r²SCAN single point (26 atoms, 15 k-points): 15 s on 4 vCPUs (AMD EPYC).", "Our DFT code, HSE06 single point with band energies (26 atoms, 15 k-points, bands at 2 k-points): 4.5 min on 16 vCPUs (AMD EPYC).", "Our DFT code, r²SCAN single point with band energies (26 atoms, 36 k-points, bands at 4 k-points): 11 s on 16 vCPUs (AMD EPYC).", "Our DFT code, r²SCAN DFPT Γ-point phonons, permittivity and Born charges with their ground state (26 atoms, 32 k-points, further k-points of its own for the field's response): 2.5 min on 16 vCPUs (AMD EPYC).", "pydefect, finite-size charge corrections, 11 runs: 2 to 3 s each on 4 vCPUs (Intel Xeon), summing to 24 s.", "Its runs, timed or not, include those on the perfect crystal, and any on an element, but not those behind its hull of competing phases."]}}